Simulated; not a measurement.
{"formula": "NbGa3", "space_group": "I4/mmm", "property": "Seebeck coefficient against doping and temperature", "of": {"carriers": "electrons"}, "method": {"name": "Boltzmann equation at a constant relaxation time, on HSE06's bands with spin–orbit coupling, as our own script fitted them to its levels and r²SCAN's", "program": "The DFT code and BoltzTraP2 26.3.1", "known_error": "In our tests on five undoped semimetals at 300 K, it had the wrong sign in two, and missed the measured coefficients by 8 to 79 μV/K, while it gave another, Fe₂VAl, a false gap of about 1 eV. In later tests with the DFT code on ScAs and WSi₂, whose bands overlap by over 1 eV, it had the right signs, and missed their small coefficients by up to 7 μV/K. Our only test on a doped crystal whose bands overlap by over 0.1 eV in r²SCAN was Cu₃SbSe₄, which is really a semiconductor, and there it missed measured coefficients by up to 370 μV/K."}, "notes": ["BoltzTraP2 interpolated the bands from 778 k-points that symmetry leaves distinct, and misses further points near the edges by about 6 meV.", "Each mass is that of one parabolic band with as many electrons and the same conductivity or Seebeck coefficient. Those are of the electrons alone, and count the undoped crystal's own among them.", "The values without an axis are for grains of all orientations side by side.", "While one sign of carrier conducts, the coefficient depends on how the relaxation time changes with energy, and not on its length. The second set of values has scattering in proportion to the density of states, which in doped crystals missed measurements by more, nearly always falling short, and sometimes had the wrong sign. Among undoped semimetals it had the measured sign in CoSi, NbP, NbAs, TaAs and ScAs, but on r²SCAN's bands not in Fe₂VAl.", "Doping only moves the Fermi level in the static crystal's bands, which is crude at 10²¹ per cm³. Phonon drag and polarons are left out, and whether the crystal can be so doped or so heated isn't calculated."], "caution": "Some of these results are doubtful; see the notes after them.", "structure": {"cell": {"a": 3.791, "c": 8.721}, "sites": [["Nb", "2a", 0, 0, 0], ["Ga", "2b", 0, 0, 0.5], ["Ga", "4d", 0, 0.5, 0.25]], "relaxed_in": "r²SCAN", "starting_structure": "a measured one from the Crystallography Open Database"}, "values": {"net_doping_per_cm3": [1e+18, 1e+19, 1e+20, 1e+21], "seebeck_coefficient_microvolt_per_K": {"300 K": [-7, -7, -7, 1], "600 K": [-1, -1, -3, -3], "900 K": [6, 6, 4, -10]}, "seebeck_coefficient_with_scattering_by_density_of_states_microvolt_per_K": {"300 K": [-32, -32, -37, 1], "600 K": [-40, -40, -41, -4], "900 K": [-36, -36, -36, -7]}, "seebeck_coefficient_by_axis_microvolt_per_K": {"a": {"300 K": [4, 4, 4, 11], "600 K": [14, 14, 14, 14], "900 K": [23, 22, 22, 10]}, "c": {"300 K": [-35, -35, -34, -11], "600 K": [-36, -36, -38, -23], "900 K": [-29, -29, -32, -35]}}, "conductivity_over_relaxation_time_1e18_per_ohm_m_s": {"300 K": [83, 83, 85, 91], "600 K": [86, 86, 86, 91], "900 K": [89, 89, 89, 92]}, "conductivity_over_relaxation_time_by_axis_1e18_per_ohm_m_s": {"a": {"300 K": [90, 90, 89, 73], "600 K": [90, 90, 89, 74], "900 K": [90, 90, 89, 77]}, "c": {"300 K": [70, 71, 76, 130], "600 K": [78, 78, 82, 120], "900 K": [88, 88, 90, 120]}}, "undoped_seebeck_coefficient_microvolt_per_K": {"300 K": -7, "600 K": -1, "900 K": 6}, "undoped_seebeck_coefficient_with_scattering_by_density_of_states_microvolt_per_K": {"300 K": -32, "600 K": -40, "900 K": -36}, "undoped_seebeck_coefficient_by_axis_microvolt_per_K": {"a": {"300 K": 4, "600 K": 14, "900 K": 23}, "c": {"300 K": -35, "600 K": -36, "900 K": -29}}, "undoped_conductivity_over_relaxation_time_1e18_per_ohm_m_s": {"300 K": 83, "600 K": 86, "900 K": 89}, "undoped_conductivity_over_relaxation_time_by_axis_1e18_per_ohm_m_s": {"a": {"300 K": 90, "600 K": 90, "900 K": 90}, "c": {"300 K": 70, "600 K": 78, "900 K": 88}}, "undoped_carriers_of_each_sign_per_cm3": {"300 K": 4.5e+20, "600 K": 5e+20, "900 K": 5.6e+20}, "fermi_level_above_the_conduction_band_bottom_eV": {"300 K": [0.16, 0.16, 0.17, 0.36], "600 K": [0.17, 0.17, 0.18, 0.36], "900 K": [0.18, 0.18, 0.19, 0.36]}, "conductivity_mass_in_electron_masses": {"300 K": [0.35, 0.35, 0.36, 0.46], "600 K": [0.37, 0.37, 0.38, 0.47], "900 K": [0.4, 0.4, 0.41, 0.48]}, "seebeck_mass_in_electron_masses": {"300 K": [0.96, 0.96, 0.92, 0.44], "600 K": [0.84, 0.84, 0.81, 0.52], "900 K": [0.77, 0.77, 0.75, 0.65]}, "highest_power_factor_over_relaxation_time_1e10_W_per_m_K2_s": {"300 K": 0.45, "600 K": 0.18, "900 K": 0.96}, "doping_at_that_power_factor_per_cm3": {"300 K": 8e+19, "600 K": 4e+20, "900 K": 1e+21}, "seebeck_coefficient_at_that_power_factor_microvolt_per_K": {"300 K": -7, "600 K": -4, "900 K": -10}, "overlap_of_these_bands_eV": 0.57}, "ground_state": {"method": "r²SCAN", "program": "dft", "energy_above_hull_meV_per_atom": 0, "magnetic_order": "none"}, "notes_on_the_results": {"notes": ["The bands are r²SCAN's, corrected by a fit to HSE06's own levels at 93 k-points. Near the edges the fit misses a point that is left out of it by about 24 meV, on average.", "The bands have an overlap of 0.57 eV, against an overlap of 0.49 eV in r²SCAN with spin–orbit coupling. A narrow gap or an overlap can change much with the method, and these results with it.", "Within 0.3 eV of their bottom, the conduction bands have minima at a point near k = (0.14, 0.12, 0.91) (8 valleys). Here k is in the reciprocal axes of the conventional cell. Valleys with a barrier of under 15 meV between them count as one.", "If the real crystal has a gap, even HSE06 may leave it too narrow or closed, since the structure was relaxed without one, which can move the bonds that set it.", "The undoped crystal's own electrons and holes change the coefficient by 10 μV/K or more up to 10²¹ per cm³ at 300 K, up to 10²¹ at 600 K and up to 10²¹ at 900 K, and the second set's often at heavier doping and lower temperature too. Those values, of which some even have their sign reversed, hang on the overlap, and on giving electrons and holes the same relaxation time.", "The undoped values hang on the overlap, and the coefficient above all on the assumption that electrons and holes have the same relaxation time. At 900 K the two sets disagree even in its sign, so the bands alone don't settle it.", "The highest power factor is sought among the dopings of 10¹⁷ to 10²¹ per cm³ that give the coefficient the carriers' own sign, and leave the Fermi level within 0.5 eV of the overlap. At 900 K it is still rising at one of those limits. At 300, 600 and 900 K its coefficient is under 100 μV/K in size, so the carriers' own conduction of heat would leave a poor thermoelectric."]}, "run_times": {"this_property": ["r²SCAN+SOC single point with band energies, 8 runs (4 atoms, 864 k-points): from 7 s (bands at 78 k-points) to 11 s (bands at 128 k-points) on 16 vCPUs (AMD EPYC), summing to 75 s.", "r²SCAN+SOC single point with band energies, 3 runs (4 atoms, 864 k-points): from 11 s (bands at 20 k-points) to 13 s (bands at 4 k-points) on 4 vCPUs (AMD EPYC), summing to 36 s.", "Gaussian-process model of a hybrid's correction to the bands, 5 runs: 2 to 3 s each on 4 vCPUs, summing to 11 s.", "HSE06+SOC single point with band energies, 4 runs (4 atoms, 147 k-points, light settings): from 23 min to 29 min (both of those: bands at 17 k-points) on 16 vCPUs (AMD EPYC), summing to 1.8 h.", "BoltzTraP2, band interpolation and Boltzmann transport (4 atoms, 6 bands, 778 irreducible k-points): 55 s on 4 vCPUs (AMD EPYC).", "BoltzTraP2, band interpolation and search for valleys (4 atoms, 6 bands, 778 irreducible k-points): 48 s on 4 vCPUs (AMD EPYC).", "Together these used 29 vCPU-hours."]}}